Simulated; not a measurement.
{"formula": "BaCuAs2O7", "space_group": "P2_1/c", "property": "magnetic ground state among collinear orders", "method": {"name": "r²SCAN+U (U = 3 eV on Cu)", "program": "dft", "known_error": "It can choose the wrong order, or give one to a crystal that really has none, and on three antiferromagnets of divalent Cu in our tests, r²SCAN with a U made the strongest coupling 1.3 to 1.9 times the measured one. Its competing phases and elements may have used one too. Put on one zero, their energies agreed within 0.13 meV per atom in nine of ten, but about one magnetic run in fifty ended in another state."}, "notes": ["The moments are spins alone, and a site's is that within a sphere whose radius is about 0.4 of its atom's shortest bond.", "A label such as O3 counts that element's sites, in the structure's order.", "In our tests on ten oxides and oxychlorides of divalent Cu, the gap in r²SCAN with a U missed measured ones by 0.4 eV on average, and was from 1.0 too narrow to 0.4 too wide."], "caution": "Some of these results are doubtful; see the notes after them.", "values": {"magnetic_order": "antiferromagnetic", "kind_of_order_is_decided_in_this_method": true, "net_moment_μB_per_formula_unit": 0.0, "site_moments_μB": {"Cu": [0.73, -0.73], "O3": [0.05, -0.05], "O5": [0.04, -0.04], "O6": [0.06, -0.06], "O7": [0.05, -0.05]}, "list_of_orders": [{"order": "spins opposed in none of the Cu–Cu pairs at 4.69 Å, all at 5.11 Å and all at 5.45 Å", "energy_meV_per_magnetic_atom": -1.9}, {"order": "the ground state's order (spins opposed in all of the Cu–Cu pairs at 4.69 Å, all at 5.11 Å and all at 5.45 Å)", "energy_meV_per_magnetic_atom": -1.8}, {"order": "spins opposed in all of the Cu–Cu pairs at 4.69 Å, none at 5.11 Å and all at 5.45 Å", "energy_meV_per_magnetic_atom": -1.5}, {"order": "spins opposed in none of the Cu–Cu pairs at 4.69 Å, none at 5.11 Å and all at 5.45 Å", "energy_meV_per_magnetic_atom": -1.5}, {"order": "parallel spins", "energy_meV_per_magnetic_atom": 0}]}, "structure": {"cell": {"a": 5.781, "b": 8.464, "c": 14.185, "beta": 112.69}, "sites": [["Ba", "4e", -0.0018, 0.1511, 0.2134], ["Cu", "4e", 0.333, 0.6406, 0.6203], ["As", "4e", 0.336, 0.1827, 0.0071], ["As", "4e", 0.4035, 0.0336, 0.6557], ["O", "4e", 0.0981, 0.1593, 0.896], ["O", "4e", 0.1597, 0.0593, 0.6877], ["O", "4e", 0.305, 0.0916, 0.1079], ["O", "4e", 0.3307, 0.1136, 0.5339], ["O", "4e", 0.3349, 0.6241, 0.7624], ["O", "4e", 0.3705, 0.6491, 0.4881], ["O", "4e", 0.4895, 0.6535, 0.1496]], "relaxed_in": "r²SCAN+U (U = 3 eV on Cu)", "starting_structure": "a calculated one from the Materials Project"}, "ground_state": {"method": "r²SCAN+U", "program": "dft", "energy_above_hull_meV_per_atom": 0}, "notes_on_the_results": {"notes": ["By their coarse meshes of k-points, the list's energies can be several meV off.", "Spins are opposed in all of the Cu–Cu pairs at 4.69 Å and in all at 5.11 Å. The spins form alternating (001) layers, 3.1 to 3.4 Å apart.", "This is the lowest state found from 14 collinear starts. The list's distances and energies, per Cu, are from rougher runs with fewer k-points, on the structure relaxed from parallel spins. With the full k-points, and relaxed only where that promised a gain, this state lies 1.8 meV per Cu below parallel spins. Relaxing this order promised next to no gain, so its structure is the one to which the parallel start relaxed. The order that is lowest in the list has no final run to set against this one, so the pattern of the opposed spins is in doubt. The list leaves out further states, from −1.1 up.", "The electrons with a U may settle in several states, and this is the lowest that a search found in this cell."]}}